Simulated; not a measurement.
{"formula": "BiOCl", "space_group": "P4/nmm", "property": "the optical frequencies, with the atoms that move in each", "method": {"name": "lattice dynamics at Γ, starting from the crystal as relaxed in revPBE+D3", "program": "our DFT code", "run_in": "revPBE+D3", "as_run": ["Our DFT code calculated the vibrations at Γ by perturbation theory in revPBE+D3, for the relaxed crystal."], "in_general": "The harmonic frequencies at the zone centre of the primitive cell are calculated in the ground state's own method and magnetic order, for a metal or an insulator. They leave out the longitudinal shift, anharmonicity and the rest of the zone, so they can't show that a crystal is stable. Against 15 or more crystals' measurements, r²SCAN's and HSE06's highest frequency was typically 2 or 3% off, more if soft. Our DFT code gives the force constants, or VASP the forces on displaced atoms, from which our own scripts take them. The scripts impose the crystal's symmetry and the acoustic sum rule, and find the modes."}, "notes": ["Our DFT code calculated the vibrations at Γ by perturbation theory in revPBE+D3, for the relaxed crystal."], "values": {"lowest_optical_vibration_at_Γ_in_cm⁻¹": 68, "highest_vibration_at_Γ_without_the_longitudinal_shift_in_cm⁻¹": 466}, "structure": {"origin_choice": 2, "cell": {"a": 3.908, "c": 7.263}, "sites": [["Bi", "2c", 0.25, 0.25, 0.1751], ["O", "2a", 0.75, 0.25, 0], ["Cl", "2c", 0.25, 0.25, 0.6434]], "relaxed_in": "revPBE+D3", "starting_structure": "a measured one from the Crystallography Open Database"}, "notes_on_the_results": {"notes": ["Optical vibrations at Γ in cm⁻¹, each with the element that has the largest share of its kinetic energy: 68 (×2, 100% Bi), 90 (×2, 80% Cl), 132 (83% Cl), 148 (84% Bi), 157 (×2, 100% Cl), 202 (84% Cl), 284 (×2, 91% O), 387 (100% O), 441 (×2, 100% O), 466 (93% O). In a polar crystal these are the transverse frequencies.", "Each element's frequency in cm⁻¹, if one of its atoms moved in every primitive cell, all in step, with the other atoms held, as a root mean square over sites and directions: Bi 93, O 385 and Cl 148. That leaves out the forces between an atom and its own copies, the nearest 3.9 Å away, so an atom that moved alone could be far faster. The root mean square of all the frequencies at Γ, with the three acoustic ones as zero, is 244 cm⁻¹."]}, "run_times": {"this_calculation": ["Our DFT code, revPBE+D3 DFPT Γ-point phonons with their ground state (6 atoms, 128 k-points): 17 s on 4 vCPUs (AMD EPYC)."]}}